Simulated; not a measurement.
{"formula": "Cs2CuBr3", "space_group": "C2/c", "property": "orbital make-up of the electronic states", "method": {"name": "r²SCAN+rVV10, with Löwdin's projections of the states", "program": "our DFT code", "known_error": "In our tests on 61 crystals, our DFT code and VASP agreed within 0.05 eV on a centre and 1 point on a share nine times in ten, but another choice of orbitals often changes a share by 10 to 60% of itself, and typically moves a centre by 0.1 eV, or by 0.3 for an early metal's d and 0.7 for a metal's p."}, "notes": ["Our DFT code projects the states on free atoms' orbitals, made orthogonal by Löwdin's method, and our own script averages over energy, so counts and shares are approximate.", "A shell's centre is the mean energy of the middle 80% of its filled states, over all its element's atoms, and its marks are the means around their 10% and 90% points. Its count includes its share of the bonds, so a formally empty shell has one too.", "Energies are from the valence-band top, and states are counted down to −12 eV, or −17 for Cs 5p and Br 4p. A shell may have gaps between its marks, so its centre is a mean and needn't be a level. Weight in a distant band can pull a mark far out, and the centre too.", "The shares of the highest filled and the lowest empty state are means over any states that are degenerate with them. Those within 0.3 eV can differ, since a flatter band nearby can outweigh that state.", "The empty d shell of Cs isn't projected on, so the other atoms' shares take in part of that weight.", "These states are calculated without spin–orbit coupling, which would split Br 4p and Cs 5p.", "The remaining notes are on the crystal's structure and ground state.", "r²SCAN binds monovalent Cu in halides too weakly against divalent Cu and the metal, by 0.3 to 0.5 eV for each Cu atom in our tests against measurement. So it makes the real CuCl, CuBr and CuI unstable, and halides with less Cu too stable.", "r²SCAN+rVV10 puts Cu's and Ag's filled d levels too high, so such a compound's gap is typically 1 to 2 eV too narrow, and can close."], "caution": "Some of these results are doubtful; see the notes after them.", "values": {"filled_shells": {"Cs 5p": {"electrons_per_atom": 6.0, "centre_eV": -8.27, "lower_mark_eV": -8.5, "upper_mark_eV": -8.1}, "Cu 3d": {"electrons_per_atom": 9.9, "centre_eV": -0.77, "lower_mark_eV": -2.9, "upper_mark_eV": -0.1}, "Br 4p": {"electrons_per_atom": 5.7, "centre_eV": -2.86, "lower_mark_eV": -4.0, "upper_mark_eV": -1.4}}, "shares_within_0.3_eV_of_the_valence_band_top_percent": {"Cu 3d": 73, "Br 4p": 25, "the rest": 3}, "shares_within_0.3_eV_of_the_conduction_band_bottom_percent": {"Br 4p": 6, "Cu 3d": 2, "the rest": 92}, "shares_of_the_highest_filled_state_percent": {"Cu 3d": 67, "Br 4p": 31, "the rest": 2}, "shares_of_the_lowest_empty_state_percent": {"Br 4p": 4, "Cu 3d": 2, "the rest": 94}}, "structure": {"cell": {"a": 11.336, "b": 8.662, "c": 9.633, "beta": 114.62}, "sites": [["Cs", "8f", 0.1515, 0.2034, 0.1579], ["Cu", "4e", 0, 0.5834, 0.25], ["Br", "4e", 0, 0.8567, 0.25], ["Br", "8f", 0.152, 0.4439, 0.4575]], "relaxed_in": "r²SCAN+rVV10", "starting_structure": "a calculated one from the Alexandria database"}, "ground_state": {"method": "r²SCAN+rVV10", "program": "our DFT code", "energy_above_hull_meV_per_atom": 17, "magnetic_order": "none"}, "notes_on_the_results": {"notes": ["The highest energy at which Cs 5p holds most of the states is −8.08 eV, and the next band begins 3.45 eV above that.", "The rest of the states lies in shells that aren't named, such as most elements' outer s, or in no orbital, as between the atoms. At the conduction-band bottom it is so large that the named shells are a poor description. Most metals' empty p shells aren't projected on, so their neighbours' counts and shares take in part of that weight."]}, "run_times": {"this_property": ["Our DFT code, r²SCAN+rVV10 single point with density of states (12 atoms, 48 k-points, 567-point k-mesh for the density of states): 44 s on 16 vCPUs (Intel Xeon)."]}}